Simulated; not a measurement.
{"formula": "FeNi14As", "space_group": "P4/mmm", "property": "magnetocrystalline anisotropy and orbital moments", "method": {"name": "r²SCAN with spin–orbit coupling, in the projected form, by second variation, summed by tetrahedra", "program": "dft", "known_error": "On 20 ferromagnetic metals in our tests, given their measured structures and orders, it had the measured easy direction for 16 and the anisotropy constant within a factor of two for 10, but another order can reverse its sign. r²SCAN has no unique form for spins that can tilt. On 60 random magnets with small cells, in the DFT code but with smearing, older PAW data and coarser k-meshes, the spin–orbit part in its multicollinear form, which we trust less, differed from the projected form's by a median of 21%, and had the other sign for 6. In the projected form, second variation came within 10% of self-consistent runs for 56 of the 58 of those that had both."}, "notes": ["The anisotropy field is 2K/M, the magnetic hardness is √(K/μ₀M²), and the bound on the energy product is for a coercivity as large as that field.", "The anisotropy is for 0 K, and includes the dipolar energy. We haven't tested the orbital moments against measurements.", "An element's sites are numbered as they come in the structure.", "The remaining notes are on the crystal's structure and ground state.", "r²SCAN puts the magnetic metals Cr, Fe and Co too low in energy beside many of their compounds, so one that has been made can seem unstable, most of all where that element is among its competing phases.", "r²SCAN can give a metal moments that are too large, or that the real one lacks, and can choose the wrong order."], "structure": {"cell": {"a": 4.972, "c": 6.973}, "sites": [["Fe", "1a", 0, 0, 0], ["Ni", "1b", 0, 0, 0.5], ["Ni", "1d", 0.5, 0.5, 0.5], ["Ni", "2e", 0, 0.5, 0.5], ["Ni", "2f", 0, 0.5, 0], ["Ni", "8r", 0.2489, 0.2489, 0.2527], ["As", "1c", 0.5, 0.5, 0]], "relaxed_in": "r²SCAN", "starting_structure": "a calculated one from the Alexandria database"}, "values": {"anisotropy_constant_MJ_per_m3": 0.24, "anisotropy_energy_meV_per_magnetic_atom": 0.017, "easy_axis": "c", "direction_is_clear_of_the_k_point_error": true, "anisotropy_field_T": 0.74, "magnetic_hardness_parameter": 0.67, "bound_on_the_energy_product_kJ_per_m3": 131, "spin_magnetisation_T": 0.81, "orbital_moments_μB": {"spins along c": {"Fe": 0.055, "Ni1": 0.068, "Ni2": 0.074, "Ni3": 0.047, "Ni4": 0.03, "Ni5": 0.044}, "spins along a": {"Fe": 0.054, "Ni1": 0.065, "Ni2": 0.066, "Ni3": 0.049, "Ni4": 0.034, "Ni5": 0.04}}}, "ground_state": {"method": "r²SCAN", "program": "dft", "energy_above_hull_meV_per_atom": 42, "magnetic_order": "ferromagnetic"}, "notes_on_the_results": {"notes": ["Spin–orbit coupling is added to the collinear state by second variation. In r²SCAN the spin moments within atomic spheres are Fe 3.15, Ni1 0.73, Ni2 0.74, Ni3 0.81, Ni4 0.59, Ni5 0.69, As 0.04 μB. The magnetic atoms are taken to be those of Fe, Ni1, Ni2, Ni3, Ni4 and Ni5.", "The easy axis is c. Spins at right angles to it, along a, cost 0.0171 meV per magnetic atom more, so K = 0.238 MJ/m³, to within about 0.047 from the k-points and how they are summed.", "In meV per magnetic atom, the energy along a less that along c is made of +0.0099 from spin–orbit coupling in second variation with smearing, +0.0066 from removing the smearing and +0.0006 from the dipolar fields between the atoms (without a sample's shape). Half the change in each element's spin–orbit energy is Fe −0.0029, Ni +0.0085, As +0.0038. That splits what two elements cause together equally between them, and would add up to the first part if second order were exact. The shares leave out what removing the smearing adds, so they are at best a rough guide to which element causes the anisotropy.", "Orbital moments are means over a site's atoms, projected on orthogonalised (Löwdin) atomic orbitals, in second variation, and positive where parallel to the atom's spin.", "The dipolar part is summed over the spin density of the run without spin–orbit coupling. It leaves out each atom's field on itself, taking an atom to be all the points that lie nearest to it.", "In its projected form, r²SCAN sees the spin density only along the direction that is being tested, so a tilt of the spins away from that direction has no exchange field.", "By the DFT code's own check, the state without spin–orbit coupling may be unstable. No lower one was sought, and it could have another anisotropy.", "The finest k-mesh has 1,728 points. The directions' energies are summed on it by tetrahedra, which have no smearing but converge more slowly with the k-mesh. The density, the spin and orbital moments and the elements' shares have a Gaussian smearing of 0.1 eV. The PAW data and the cutoff, of 561 eV, are the defaults of the DFT code."]}, "run_times": {"this_property": ["r²SCAN single point (16 atoms, 216 k-points, spin-polarised): 70 s on 4 vCPUs (Intel Xeon).", "NumPy and SciPy, dipolar sum over the spin density: 14 s on 4 vCPUs (Intel Xeon).", "r²SCAN single point with force-theorem magnetic anisotropy, continued from the converged state (16 atoms, 216 k-points, 1,728-point k-mesh for the non-self-consistent bands, spin-polarised): 12 min on 4 vCPUs (Intel Xeon).", "Together these used 52 vCPU-minutes."]}}